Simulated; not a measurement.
{"formula": "GdAl2", "space_group": "Fd-3m", "property": "the elastic constants, and the bulk, shear and Young's moduli", "method": {"name": "small strains, starting from the crystal as relaxed in LDA", "program": "our DFT code", "run_in": "LDA", "as_run": ["Our DFT code strained the relaxed crystal, in LDA."], "in_general": "The cell is strained slightly along each independent direction, its atoms are relaxed, and the elastic constants are read from the stresses, in the ground state's own method and magnetic order. The moduli are Hill's means for a dense polycrystal at 0 K. They say how a perfect crystal gives at first, and nothing of when it yields or breaks. Our DFT code, VASP or ABINIT gives the forces and stresses, and our own scripts fit the constants to them. Outside our DFT code they also relax the atoms, and they correct VASP's stress for its cutoff."}, "notes": ["Our DFT code strained the relaxed crystal, in LDA."], "structure": {"origin_choice": 2, "cell": {"a": 7.754}, "sites": [["Gd", "8a", 0.125, 0.125, 0.125], ["Al", "16d", 0.5, 0.5, 0.5]], "relaxed_in": "LDA", "starting_structure": "a calculated one from the Materials Project"}, "values": {"bulk_modulus_in_GPa": 85, "shear_modulus_in_GPa": 67, "Young's_modulus_in_GPa": 160}, "notes_on_the_results": {"notes": ["Elastic constants in GPa (atoms relaxed under strains of about 2%): C₁₁ = 180, C₁₂ = 37.6, C₄₄ = 64.9.", "A polycrystal, by Hill's mean: bulk modulus 85.1 GPa, shear modulus 67.4 GPa, Young's modulus 160 GPa, Poisson's ratio 0.19."]}, "run_times": {"this_calculation": ["Our DFT code, LDA relaxation in a fixed cell for the elastic constants, 3 runs (6 atoms, 13×13×13 k-mesh, spin-polarised): from 4 s (1 step) to 26 s (3 steps) on 16 vCPUs (AMD EPYC), summing to 53 s."]}}